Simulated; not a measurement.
{"formula": "Hf2ZrMn9", "space_group": "R-3m", "property": "altermagnetism and spin splitting", "method": {"name": "r²SCAN", "program": "dft", "known_error": "Its classing of a given order agreed with a second analysis for all 137 antiferromagnets in our tests, so it is as sure as the calculated order and structure."}, "notes": ["The values leave out spin–orbit coupling.", "The remaining notes are on the crystal's structure and ground state.", "r²SCAN can give a metal moments that are too large, or that the real one lacks, and can choose the wrong order.", "r²SCAN's large moments on Mn made several metals' volumes over 5% too large in our tests."], "caution": "The crystal's structure or ground state is in some doubt; see the notes after the results.", "values": {"is_altermagnet": false, "largest_spin_moment_within_a_sphere_μB": 3.36}, "structure": {"cell": {"a": 5.157, "c": 24.451}, "sites": [["Hf", "6c", 0, 0, 0.1399], ["Zr", "3a", 0, 0, 0], ["Mn", "3b", 0, 0, 0.5], ["Mn", "6c", 0, 0, 0.3365], ["Mn", "18h", 0.1621, 0.8379, 0.2483]], "relaxed_in": "r²SCAN", "starting_structure": "a calculated one from the Alexandria database"}, "ground_state": {"method": "r²SCAN", "program": "dft", "energy_above_hull_meV_per_atom": 52, "magnetic_order": "antiferromagnetic"}, "notes_on_the_results": {"notes": ["In the calculated order, spins are opposed in 2/3 of the Mn3–Mn3 pairs at 2.51 Å and in all of the Mn1–Mn3 pairs at 2.51 Å. An element's sites are numbered as they come in the structure. The real crystal's pattern can be another.", "It isn't an altermagnet, since a translation takes one spin's atoms to the other's, which makes the two spins' bands the same at every k-point. None of the orders that were searched is one.", "The remaining notes are on the crystal's structure and ground state.", "In its magnetic order, a distortion strains the crystal by up to 1.3% and shifts atoms by up to 0.09 Å, which is averaged out in the structure that is given."]}}